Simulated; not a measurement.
{"formula": "BaRh3Cu2", "space_group": "P6/mmm", "property": "orbital make-up of the electronic states", "method": {"name": "r²SCAN, with Löwdin's projections of the states", "program": "our DFT code", "known_error": "In our tests on 61 crystals, our DFT code and VASP agreed within 0.05 eV on a centre and 1 point on a share nine times in ten, but another choice of orbitals often changes a share by 10 to 60% of itself, and typically moves a centre by 0.1 eV, or by 0.3 for an early metal's d and 0.7 for a metal's p."}, "notes": ["Our DFT code projects the states on free atoms' orbitals, made orthogonal by Löwdin's method, and our own script averages over energy, so counts and shares are approximate.", "A shell's centre is the mean energy of the middle 80% of its filled states, over all its element's atoms, and its marks are the means around their 10% and 90% points. Its count includes its share of the bonds, so a formally empty shell has one too.", "Energies are from the Fermi level, and states are counted down to −12 eV, or −17 for Ba 5p. A shell may have gaps between its marks, so its centre is a mean and needn't be a level. Weight in a distant band can pull a mark far out, and the centre too.", "Densities of states are of both spins, and are converged to about 5%, except beside narrow peaks and in dips. Those at the Fermi level are averaged over about 0.1 eV, so beside a steep edge they take in its tail.", "The rest of the states lies in shells that aren't named, such as most elements' outer s, or in no orbital, as between the atoms. Most metals' empty p shells aren't projected on, so their neighbours' counts and shares take in part of that weight.", "The empty d shell of Ba is projected on for the shares, and not for the counts.", "The d shell of Ba is wide enough to take in part of the neighbours' states, so its weight at the Fermi level can be too high.", "These states are calculated without spin–orbit coupling, which would split Ba 5p.", "The remaining notes are on the crystal's structure and ground state.", "r²SCAN can give a metal moments that are too large, or that the real one lacks, and can choose the wrong order."], "caution": "The crystal's structure or ground state is in some doubt; see the notes after the results.", "values": {"filled_shells": {"Ba 5p": {"electrons_per_atom": 6.0, "centre_eV": -12.44, "lower_mark_eV": -12.6, "upper_mark_eV": -10.6}, "Rh 4d": {"electrons_per_atom": 8.4, "centre_eV": -1.99, "lower_mark_eV": -4.1, "upper_mark_eV": -0.4}, "Cu 3d": {"electrons_per_atom": 9.7, "centre_eV": -2.68, "lower_mark_eV": -3.8, "upper_mark_eV": -1.3}}, "states_at_the_fermi_level_per_eV_per_atom": 0.62, "mean_states_per_eV_per_atom_in_ranges_from_the_fermi_level": {"−1.5 to 0 eV": 1.65, "−0.3 to 0 eV": 1.01, "0 to 0.3 eV": 0.53, "0 to 1.5 eV": 0.48}, "shares_at_the_fermi_level_percent": {"Rh 4d": 70, "Cu 3d": 10, "Ba 5d": 4, "the rest": 16}, "states_at_the_fermi_level_per_eV_per_atom_of_its_element": {"Ba 5d": 0.14, "Rh 4d": 0.87, "Cu 3d": 0.19}}, "structure": {"cell": {"a": 5.422, "c": 4.088}, "sites": [["Ba", "1a", 0, 0, 0], ["Rh", "3g", 0.5, 0, 0.5], ["Cu", "2c", "1/3", "2/3", 0]], "relaxed_in": "r²SCAN", "starting_structure": "a calculated one from the Alexandria database"}, "ground_state": {"method": "r²SCAN", "program": "our DFT code", "energy_above_hull_meV_per_atom": 46, "magnetic_order": "antiferromagnetic"}, "notes_on_the_results": {"notes": ["Within 1.5 eV of the Fermi level the density of states, per eV and atom and averaged over about 0.1 eV, is highest (2.17) at −1.40 eV. Within 1.5 eV of the Fermi level it is lowest (0.28) at +1.10 eV.", "The remaining notes are on the crystal's structure and ground state.", "The ground state leaves out spin–orbit coupling, which is strong on Rh, and can change or remove the moments, and with them the order and any gap."]}, "run_times": {"this_property": ["Our DFT code, r²SCAN single point with density of states, 2 runs (12 atoms, 320 k-points, 1,568-point k-mesh for the density of states, spin-polarised): 26 to 32 s each on 16 vCPUs (AMD EPYC).", "Of these, the runs added for the analysis of the shells (methods run: r²SCAN) used 8.5 vCPU-minutes.", "Of these, the runs added for the analysis of the Fermi level (methods run: r²SCAN) used 6.9 vCPU-minutes.", "A calculation may also rest on runs that weren't added for it."]}}